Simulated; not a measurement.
{"formula": "C17H11FN4O3S2", "space_group": "P-1", "property": "Bader charges", "method": {"name": "r²SCAN+rVV10, with Bader's analysis of the density", "program": "our DFT code", "known_error": "In our tests on over 100 crystals, our DFT code's and VASP's mean charges of an element differed by 0.01 e in the median, and by about 0.3 e at most, in perchlorates, where our DFT code's match a calculation with all the electrons."}, "notes": ["Sites are numbered by element in the order of the structure's list, and are given only where an element's atoms differ by 0.05 e or more.", "A Bader charge is not an oxidation state: in a salt it's usually smaller, and in an alloy it also counts how the atoms share the space.", "Our own script averages the atoms' charges, and gives any maximum of the density on a bond between two like atoms of a non-metal or metalloid to those atoms."], "caution": "The crystal's structure or ground state is in some doubt; see the notes after the results.", "structure": {"cell": {"a": 7.116, "b": 8.556, "c": 15.122, "alpha": 69.86, "beta": 86.28, "gamma": 72.41}, "sites": [["C", "2i", 0.0184, 0.169, 0.3413], ["C", "2i", 0.0012, 0.8444, 0.8602], ["C", "2i", 0.0753, 0.6643, 0.9038], ["C", "2i", 0.0722, 0.9544, 0.8893], ["C", "2i", 0.1687, 0.0749, 0.2111], ["C", "2i", 0.2153, 0.5941, 0.9777], ["C", "2i", 0.2109, 0.8865, 0.9639], ["C", "2i", 0.2142, 0.7979, 0.542], ["C", "2i", 0.2767, 0.7075, 1.0076], ["C", "2i", 0.3138, 0.2374, 0.2791], ["C", "2i", 0.3026, 0.6665, 0.4149], ["C", "2i", 0.3554, 0.2289, 0.6129], ["C", "2i", 0.3435, 0.7569, 0.4693], ["C", "2i", 0.3995, 0.3199, 0.6652], ["C", "2i", 0.4729, 0.2003, 0.2126], ["C", "2i", 0.4315, 0.6271, 0.3475], ["C", "2i", 0.484, 0.1918, 0.5455], ["H", "2i", 0.025, 0.577, 0.8803], ["H", "2i", 0.0177, 0.0945, 0.8546], ["H", "2i", 0.1762, 0.9396, 0.2508], ["H", "2i", 0.1699, 0.6261, 0.4245], ["H", "2i", 0.2238, 0.1873, 0.6256], ["H", "2i", 0.2743, 0.4542, 1.012], ["H", "2i", 0.2645, 0.9703, 0.9888], ["H", "2i", 0.403, 0.5548, 0.3064], ["H", "2i", 0.3884, 0.8745, 0.7463], ["H", "2i", 0.4499, 0.1253, 0.5025], ["H", "2i", 0.4914, 0.3232, 0.1647], ["O", "2i", 0.111, 0.3188, 0.7441], ["O", "2i", 0.2984, 0.4506, 0.7775], ["O", "2i", 0.3136, 0.3183, 0.3313], ["N", "2i", 0.1099, 0.9162, 0.653], ["N", "2i", 0.1645, 0.166, 0.2775], ["N", "2i", 0.261, 0.365, 0.7343], ["N", "2i", 0.2418, 0.8965, 0.5865], ["S", "2i", 0.0118, 0.7208, 0.5794], ["S", "2i", 0.4029, 0.0786, 0.1502], ["F", "2i", 0.4053, 0.6411, 0.0825]], "relaxed_in": "r²SCAN+rVV10", "starting_structure": "a measured one from the Crystallography Open Database"}, "values": {"mean_charges_e": {"C": 0.22, "H": 0.1, "O": -0.73, "N": -0.6, "S": 0.19, "F": -0.69}, "charges_of_unlike_sites_e": {"C1": 0.95, "C2": -0.01, "C3": -0.01, "C4": -0.02, "C5": 0.3, "C6": 0.01, "C7": 0.0, "C8": 0.44, "C9": 0.46, "C10": 1.51, "C11": -0.02, "C12": 0.0, "C13": 0.0, "C14": 0.21, "C15": -0.13, "C16": 0.01, "C17": 0.01, "H1": 0.08, "H2": 0.09, "H3": 0.09, "H4": 0.07, "H5": 0.13, "H6": 0.09, "H7": 0.08, "H8": 0.16, "H9": 0.13, "H10": 0.11, "H11": 0.11, "O1": -0.5, "O2": -0.48, "O3": -1.2, "N1": -0.72, "N2": -1.31, "N3": 0.36, "N4": -0.71, "S1": 0.37, "S2": 0.01}, "mean_basin_volumes_Å3": {"C": 9.5, "H": 6.1, "O": 17.5, "N": 11.4, "S": 25.2, "F": 16.2}}, "ground_state": {"method": "r²SCAN+rVV10", "program": "our DFT code", "energy_above_hull_meV_per_atom": 365, "magnetic_order": "none"}, "notes_on_the_results": {"notes": ["The basins leave out 4% of the cell, where the density is under 0.001 electrons per bohr³.", "The remaining notes are on the crystal's structure and ground state.", "Its volume ends 6% smaller and its cell's b ends 6% shorter than in the measured structure from which it began. The calculation leaves out thermal and zero-point expansion.", "In our tests on crystals of molecules, so narrow a gap in r²SCAN+rVV10 was typically 25 to 40% narrower than HSE06's, which may itself be too narrow."]}, "run_times": {"this_property": ["Our DFT code, r²SCAN+rVV10 single point with Bader charges (76 atoms, 60 k-points): 74 s on 16 vCPUs (Intel Xeon)."]}}